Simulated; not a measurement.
{"formula": "Nb3Au", "space_group": "Pm-3n", "property": "surface energy and work function", "of": {"face": "(1 1 0)", "terminations": ["Au, with Nb at 0.92 Å beneath it as cut", "Nb, with Nb at 0.92 Å and Nb at 1.85 Å beneath it as cut"]}, "method": {"name": "r²SCAN on a slab", "program": "dft", "known_error": "In our r²SCAN tests on four faces of Fe and Ni, work functions were 0.25 to 1.0 eV too low, and Fe's mean surface energy matched measurement; other magnets' are untested."}, "notes": ["The slab was started in the crystal's magnetic order, and no other was tried at the face.", "The surface stress is rough: in our test on one face of a metal, it went from 0.8 to 1.9 N/m with the mesh and the thickness.", "The slab's two sides differ, so its energy and stress are their means, and any pair of numbers is in the order of the terminations.", "The slab is bare and stoichiometric. A learned potential (PET-OMat) chose its cut and starting positions, from which r²SCAN relaxed it, with its middle held. A reconstruction may have been missed, and no other thickness was tried.", "The values leave out spin–orbit coupling."], "caution": "The crystal's structure or ground state is in some doubt; see the notes after the results.", "structure": {"cell": {"a": 5.218}, "sites": [["Nb", "6c", 0.25, 0, 0.5], ["Au", "2a", 0, 0, 0]], "relaxed_in": "r²SCAN", "starting_structure": "a measured one from the Crystallography Open Database", "slab": {"atoms": 24, "thickness_A": 11.1, "surface_cell": {"a": 5.22, "b": 7.38, "gamma": 90.0}}}, "values": {"mean_surface_energy_J_per_m2": 2.52, "work_function_eV": [4.73, 3.56], "mean_tensile_surface_stress_averaged_over_directions_N_per_m": 2.1, "outer_atoms_move_out_from_slab_middle_A": [{"Au": -0.17}, {"Nb": -0.19}]}, "ground_state": {"method": "r²SCAN", "program": "dft", "energy_above_hull_meV_per_atom": 6, "magnetic_order": "ferromagnetic", "kind_of_order_is_decided_in_this_method": false}, "notes_on_the_results": {"notes": ["The cut breaks 31.2 Nb–Au (2.92 Å) and 26.0 Nb–Nb (2.61 to 3.20 Å) bonds per nm², for the two new faces together.", "Another cut of this face gives 2.46 J/m².", "The remaining notes are on the crystal's structure and ground state.", "The magnetic order is undecided, since the lowest states are too close to rank with confidence. DFT often gives a metal weak moments that the real one lacks, so this one's may not be real."]}, "run_times": {"this_property": ["The learned potential PET-OMat, first guess at the structure, which DFT may not use (8 atoms): 12 s on 4 vCPUs (Intel Xeon).", "The learned potential PET-OMat, screening and relaxations of candidate slabs, 3 runs (at most 96 atoms): from 28 s (1 face) to 70 s (8 faces) on 16 vCPUs, summing to 2.3 min.", "r²SCAN relaxation in a fixed cell, 7 runs (spin-polarised, cell with vacuum): from 5.8 min (16 atoms, 49 k-points, 5 steps) to 12 min (32 atoms, 25 k-points, 6 steps) on 16 vCPUs (AMD EPYC), summing to 69 min.", "r²SCAN single point, 10 runs: from 14 s (16 atoms, 832 k-points) to 4.8 min (24 atoms, 88 k-points, spin-polarised, cell with vacuum) on 16 vCPUs (AMD EPYC), summing to 25 min.", "r²SCAN single point, 5 runs (8 atoms): from 3.0 min (1,488 k-points) to 16 min (1,584 k-points, spin-polarised) on 4 vCPUs, summing to 47 min.", "Together these used 29 vCPU-hours.", "These runs were for 5 cuts of its faces together."]}}